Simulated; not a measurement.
{"formula": "Ti6CuBi2", "space_group": "P-62m", "property": "orbital make-up of the electronic states", "method": {"name": "r²SCAN, with Löwdin's projections of the states", "program": "our DFT code", "known_error": "In our tests on 61 crystals, our DFT code and VASP agreed within 0.05 eV on a centre and 1 point on a share nine times in ten, but another choice of orbitals often changes a share by 10 to 60% of itself, and typically moves a centre by 0.1 eV, or by 0.3 for an early metal's d and 0.7 for a metal's p."}, "notes": ["Our DFT code projects the states on free atoms' orbitals, made orthogonal by Löwdin's method, and our own script averages over energy, so counts and shares are approximate.", "A shell's centre is the mean energy of the middle 80% of its filled states, over all its element's atoms, and its marks are the means around their 10% and 90% points. Its count includes its share of the bonds, so a formally empty shell has one too.", "Energies are from the Fermi level, and states are counted down to −12 eV, or −17 for Ti 3d, Bi 6s and Bi 6p. A shell may have gaps between its marks, so its centre is a mean and needn't be a level. Weight in a distant band can pull a mark far out, and the centre too.", "Densities of states are of both spins, and are converged to about 5%, except beside narrow peaks and in dips. Those at the Fermi level are averaged over about 0.1 eV, so beside a steep edge they take in its tail.", "The rest of the states lies in shells that aren't named, such as most elements' outer s, or in no orbital, as between the atoms. Most metals' empty p shells aren't projected on, so their neighbours' counts and shares take in part of that weight.", "These states are calculated without spin–orbit coupling, which would split Bi 6p.", "The remaining notes are on the crystal's structure and ground state.", "r²SCAN can give a metal moments that are too large, or that the real one lacks, and can choose the wrong order."], "caution": "The crystal's structure or ground state is in some doubt; see the notes after the results.", "structure": {"cell": {"a": 7.303, "c": 3.633}, "sites": [["Ti", "3f", 0.3813, 0, 0], ["Ti", "3g", 0.769, 0, 0.5], ["Cu", "1a", 0, 0, 0], ["Bi", "2d", "1/3", "2/3", 0.5]], "relaxed_in": "r²SCAN", "starting_structure": "a calculated one from the Alexandria database"}, "values": {"filled_shells": {"Ti 3d": {"electrons_per_atom": 3.0, "centre_eV": -1.37, "lower_mark_eV": -4.0, "upper_mark_eV": -0.3}, "Cu 3d": {"electrons_per_atom": 9.5, "centre_eV": -3.99, "lower_mark_eV": -4.3, "upper_mark_eV": -3.4}, "Bi 6s": {"electrons_per_atom": 1.6, "centre_eV": -11.96, "lower_mark_eV": -12.6, "upper_mark_eV": -9.3}, "Bi 6p": {"electrons_per_atom": 3.8, "centre_eV": -3.69, "lower_mark_eV": -5.3, "upper_mark_eV": -1.6}}, "states_at_the_fermi_level_per_eV_per_atom": 0.69, "mean_states_per_eV_per_atom_in_ranges_from_the_fermi_level": {"−1.5 to 0 eV": 1.1, "−0.3 to 0 eV": 0.57, "0 to 0.3 eV": 0.82, "0 to 1.5 eV": 1.08}, "shares_at_the_fermi_level_percent": {"Ti 3d": 89, "Cu 3d": 4, "Bi 6p": 1, "the rest": 5}, "states_at_the_fermi_level_per_eV_per_atom_of_its_element": {"Ti 3d": 0.92, "Cu 3d": 0.25, "Bi 6s": 0.007, "Bi 6p": 0.046}}, "ground_state": {"method": "r²SCAN", "program": "our DFT code", "energy_above_hull_meV_per_atom": 39, "magnetic_order": "antiferromagnetic"}, "notes_on_the_results": {"notes": ["Within 1.5 eV of the Fermi level the density of states, per eV and atom and averaged over about 0.1 eV, is highest (1.75) at −0.85 eV. It stays above half of that from −1.08 to −0.33 eV. Within 1.5 eV of the Fermi level it is lowest (0.57) at −0.15 eV.", "The remaining notes are on the crystal's structure and ground state.", "In its magnetic order, a distortion strains the crystal by up to 0.3% and shifts atoms by up to 0.01 Å, which is averaged out in the structure that is given."]}, "run_times": {"this_property": ["Our DFT code, r²SCAN single point with density of states (18 atoms, 6×6×6 k-mesh, 11×11×11 k-mesh for the density of states, spin-polarised): 3.5 min on 16 vCPUs (AMD EPYC)."]}}